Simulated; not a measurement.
{"material": "amorphous SiO₂/largely crystalline HfO₂ with an oxide layer of 75% Ag and 25% Mg", "family": "dipole layers between amorphous silica and largely crystalline hafnia", "design": {"dopant": "Mg", "codopant": "Ag", "share": 75}, "added_cations_1e14_per_cm2": {"Ag": 5.44, "Mg": 1.81}, "method": "Learned potentials made this structure. NEP89 quenched the two films, and PET-MAD relaxed them, and then, with every mass set to 25 u, melted the middle of the stack at 5000 K, held it at 3200 K for 4.5 ps, cooled it to 1400 K in 9 ps and then to 100 K, and relaxed it. r²SCAN at 500 eV (PAW, Γ point, dipole correction) then relaxed it for up to 12 steps, towards 0.12 eV/Å. Atoms tagged 0 stayed where the potentials put them, and those tagged 2 moved as one body. The undoped stacks' and crystalline oxides' values were calculated beforehand in the DFT code, with the same PAW files. A threshold shift is the vacuum step of a blank, which is the same stack with a layer of HfO₂, less this stack's.", "check_against_measurements": "This method missed its check: for six elements, differences between mean shifts were 0.32 V off, where 0.25 was allowed and predicting no change gives 0.44. That supports a large change's direction, and not its size. The other quantities are unchecked. No measured shift was compared for Ag.", "limits": "There is no silicon channel, gate metal or fixed charge, and the layer was put at the interface by hand. The potentials have no explicit long-range electrostatics. PET-MAD's energies favour large dipoles more than r²SCAN's do, so it probably exaggerates differences between layers. The slab's free faces can set its gap. The melt's height is fixed by an assumed volume for each oxide, which the added thickness mostly repeats.", "note": "This is one small glass. Its step scatters from glass to glass by 0.6 to 1.2 V, depending on the layer, so only the mean of many is a prediction. A state's shares are as the DFT code divides it among the atoms, and another division would give other shares.", "zero_of_the_shifts": "The blank only adds HfO₂ to HfO₂, which should shift nothing, yet its vacuum step lies 0.26 ± 0.05 V from that of the stack with no layer, for an unknown cause. So the zero of these shifts is unsure by about that much, and those from the blank were mostly more negative than the measured ones.", "threshold_shift_of_all_cells_V": {"mean": -0.831, "standard_error": 0.078, "cells": 123, "mean_from_the_stack_with_no_layer": -0.569}, "r2SCAN": {"vacuum_step_hafnia_less_silica_eV": 0.012, "slab_gap_eV": 1.689, "highest_filled_state_shares": {"O": 0.43, "Si": 0.0, "Hf": 0.03, "Ag": 0.53, "Mg": 0.0}, "lowest_empty_state_shares": {"O": 0.39, "Si": 0.03, "Hf": 0.04, "Ag": 0.53, "Mg": 0.0}, "threshold_shift_V": -1.605, "largest_force_left_eV_per_angstrom": 0.099, "dopants": {"Ag": {"effective_coordination_number": 3.07, "oxygen_bond_angstrom": 2.298, "share_of_its_oxygens_on_Si": 0.33, "share_of_its_oxygens_on_Hf": 0.73}, "Mg": {"effective_coordination_number": 3.32, "oxygen_bond_angstrom": 1.922, "share_of_its_oxygens_on_Si": 0.67, "share_of_its_oxygens_on_Hf": 0.33}}, "Si_O_Si_bridges": 45, "oxygens_on_one_Si": 6, "O_O_bonds": 0}, "structure_from_the_learned_potentials": {"cell_angstrom": [10.5, 10.5, 28.0], "elements": "O O O Si O O Si O O Si Si Si O O Si Si O Si O Si O Si Si Si O O Si O Si O O O Si Si O O Si O O Si O O Si O O O O O O O O O O Si O Si Si O O Si O O O O O O O O Si O O O O O O O Hf Hf Hf Hf Hf Hf O Hf O Hf O O O O Hf O Hf O O O Hf O O Hf O O O O O O Hf Hf O O O O Hf Hf O O O O O O O O O O Hf O O O O O Hf Hf Hf Hf O Hf O Hf O O O O O Hf O O O Ag O Ag Mg Ag Mg Ag O Ag Ag", "tags": "1001000010000011101111011111001000101000010000101111001100011000011101012112222121111112122211222211221111112121212121112122212122112222121212211111111111111", "positions_angstrom": [[1.144, 8.705, 11.642], [1.394, 6.51, 7.334], [8.62, 4.161, 5.077], [8.623, 2.884, 12.95], [8.257, 10.079, 8.616], [5.277, 7.773, 5.548], [3.845, 8.242, 6.116], [9.301, 0.424, 6.515], [4.234, 8.181, 10.089], [4.896, 7.31, 8.827], [1.675, 0.043, 8.702], [8.517, 4.153, 8.205], [9.757, 8.275, 7.248], [2.667, 0.768, 7.665], [7.88, 9.446, 10.094], [6.761, 1.621, 11.033], [2.73, 0.657, 12.386], [6.628, 7.547, 6.402], [5.367, 6.045, 9.837], [2.117, 9.63, 12.617], [4.096, 1.895, 9.874], [6.355, 6.718, 10.975], [4.367, 3.67, 6.119], [3.871, 7.522, 11.558], [9.294, 9.188, 10.842], [8.222, 2.06, 11.61], [8.85, 5.359, 11.235], [9.364, 4.269, 12.329], [2.022, 5.938, 5.952], [6.277, 7.185, 7.969], [3.529, 8.76, 12.581], [3.202, 4.806, 5.985], [3.911, 0.792, 6.655], [8.727, 9.536, 7.166], [6.471, 2.453, 9.626], [3.847, 7.892, 7.72], [10.374, 7.979, 10.955], [3.892, 2.138, 5.697], [4.679, 3.568, 7.709], [0.535, 7.675, 8.055], [0.061, 2.708, 6.246], [7.327, 5.674, 11.67], [7.195, 4.681, 5.747], [7.486, 8.92, 6.335], [1.434, 8.998, 8.298], [0.747, 5.16, 5.235], [9.747, 6.656, 11.693], [3.81, 9.864, 5.874], [0.143, 7.233, 9.541], [6.881, 0.022, 10.753], [5.379, 7.165, 12.215], [1.514, 9.475, 14.102], [7.202, 4.192, 7.285], [10.064, 4.243, 5.896], [7.125, 7.992, 10.298], [2.834, 1.55, 10.907], [5.148, 2.332, 8.637], [7.341, 6.294, 5.686], [0.371, 0.977, 8.501], [5.904, 2.3, 13.877], [2.154, 0.241, 10.182], [2.702, 7.331, 5.362], [9.688, 4.899, 7.348], [8.979, 2.593, 8.321], [5.714, 4.137, 5.269], [9.76, 2.5, 13.977], [2.116, 2.92, 11.151], [8.679, 4.854, 9.692], [9.943, 1.676, 7.37], [2.931, 6.267, 11.656], [5.21, 1.019, 7.651], [5.709, 1.796, 12.277], [10.03, 1.021, 22.923], [1.538, 9.778, 17.129], [10.217, 2.029, 18.725], [1.281, 3.414, 20.907], [3.033, 4.832, 21.389], [1.28, 2.169, 22.495], [8.286, 7.414, 22.498], [6.807, 5.958, 17.883], [6.533, 4.833, 21.388], [8.42, 2.996, 18.632], [4.648, 3.24, 14.263], [8.187, 8.745, 18.728], [5.035, 6.79, 17.368], [3.134, 0.578, 17.44], [6.465, 9.957, 19.171], [8.292, 8.663, 20.916], [6.624, 7.426, 19.211], [1.282, 5.942, 21.108], [10.033, 10.078, 21.401], [1.284, 8.664, 20.915], [1.255, 3.234, 18.849], [3.151, 7.412, 18.986], [10.036, 8.71, 22.878], [3.032, 8.712, 22.871], [8.282, 2.167, 22.493], [3.03, 3.464, 22.864], [1.917, 4.087, 13.897], [3.082, 3.673, 15.443], [10.031, 3.463, 22.869], [4.781, 0.694, 21.104], [10.056, 9.438, 19.219], [8.236, 4.519, 17.273], [2.41, 1.869, 16.027], [4.59, 9.611, 17.053], [4.874, 8.469, 18.75], [3.07, 5.871, 17.653], [4.784, 5.946, 21.1], [1.421, 4.339, 17.118], [6.53, 3.463, 22.859], [3.066, 5.911, 15.608], [3.03, 10.08, 21.397], [6.61, 0.694, 17.195], [3.037, 6.269, 22.917], [4.315, 4.218, 17.137], [8.284, 0.69, 21.109], [1.069, 6.926, 17.731], [8.658, 6.992, 17.783], [2.912, 2.038, 18.867], [3.032, 1.024, 22.92], [7.755, 9.534, 16.981], [1.28, 0.692, 21.11], [4.779, 3.42, 20.905], [6.531, 10.081, 21.397], [6.605, 2.104, 18.882], [6.534, 6.27, 22.916], [8.248, 1.751, 17.011], [8.288, 3.414, 20.907], [8.284, 5.943, 21.105], [10.084, 5.617, 17.23], [4.768, 3.095, 18.759], [4.78, 2.17, 22.489], [4.785, 7.416, 22.495], [10.032, 6.268, 22.921], [10.033, 4.829, 21.393], [3.019, 4.604, 19.301], [1.284, 7.415, 22.499], [10.098, 4.601, 19.182], [6.535, 8.712, 22.869], [3.088, 9.891, 19.254], [4.783, 8.668, 20.913], [6.529, 1.023, 22.917], [1.428, 8.631, 18.777], [6.12, 1.029, 14.883], [7.252, 3.229, 13.753], [6.355, 4.627, 19.231], [0.794, 1.101, 14.596], [4.826, 1.679, 17.252], [10.024, 0.345, 16.922], [0.05, 4.325, 14.117], [4.931, 9.972, 13.919], [2.513, 4.463, 12.116], [0.515, 7.63, 14.69], [10.107, 5.786, 15.272], [3.094, 8.388, 15.652], [4.541, 6.346, 14.164]]}, "structure_after_r2SCAN": {"cell_angstrom": [10.5, 10.5, 28.0], "elements": "O O O Si O O Si O O Si Si Si O O Si Si O Si O Si O Si Si Si O O Si O Si O O O Si Si O O Si O O Si O O Si O O O O O O O O O O Si O Si Si O O Si O O O O O O O O Si O O O O O O O Hf Hf Hf Hf Hf Hf O Hf O Hf O O O O Hf O Hf O O O Hf O O Hf O O O O O O Hf Hf O O O O Hf Hf O O O O O O O O O O Hf O O O O O Hf Hf Hf Hf O Hf O Hf O O O O O Hf O O O Ag O Ag Mg Ag Mg Ag O Ag Ag", "tags": "1001000010000011101111011111001000101000010000101111001100011000011101012112222121111112122211222211221111112121212121112122212122112222121212211111111111111", "positions_angstrom": [[1.167, 8.777, 11.538], [1.394, 6.51, 7.334], [8.62, 4.161, 5.077], [8.61, 2.995, 12.906], [8.257, 10.079, 8.616], [5.277, 7.773, 5.548], [3.845, 8.242, 6.116], [9.301, 0.424, 6.515], [4.302, 8.263, 10.041], [4.896, 7.31, 8.827], [1.675, 0.043, 8.702], [8.517, 4.153, 8.205], [9.757, 8.275, 7.248], [2.667, 0.768, 7.665], [7.874, 9.484, 10.101], [6.779, 1.673, 11.01], [2.749, 0.808, 12.333], [6.628, 7.547, 6.402], [5.36, 6.07, 9.848], [2.125, 9.761, 12.483], [4.097, 1.935, 9.846], [6.354, 6.774, 10.967], [4.367, 3.67, 6.119], [3.888, 7.639, 11.512], [9.294, 9.245, 10.839], [8.236, 2.088, 11.608], [8.845, 5.428, 11.198], [9.395, 4.32, 12.234], [2.022, 5.938, 5.952], [6.277, 7.185, 7.969], [3.538, 8.912, 12.472], [3.202, 4.806, 5.985], [3.911, 0.792, 6.655], [8.727, 9.536, 7.166], [6.492, 2.466, 9.581], [3.847, 7.892, 7.72], [10.372, 8.034, 10.935], [3.892, 2.138, 5.697], [4.679, 3.568, 7.709], [0.535, 7.675, 8.055], [0.061, 2.708, 6.246], [7.328, 5.731, 11.654], [7.195, 4.681, 5.747], [7.486, 8.92, 6.335], [1.434, 8.998, 8.298], [0.747, 5.16, 5.235], [9.73, 6.726, 11.672], [3.81, 9.864, 5.874], [0.122, 7.248, 9.531], [6.882, 0.067, 10.756], [5.388, 7.28, 12.178], [1.464, 9.666, 13.939], [7.202, 4.192, 7.285], [10.064, 4.243, 5.896], [7.145, 8.023, 10.273], [2.824, 1.647, 10.858], [5.148, 2.332, 8.637], [7.341, 6.294, 5.686], [0.371, 0.977, 8.501], [5.851, 2.569, 13.735], [2.165, 0.29, 10.173], [2.702, 7.331, 5.362], [9.688, 4.899, 7.348], [8.979, 2.593, 8.321], [5.714, 4.137, 5.269], [9.699, 2.646, 13.994], [2.095, 3.025, 11.019], [8.644, 4.898, 9.662], [9.943, 1.676, 7.37], [2.926, 6.403, 11.524], [5.21, 1.019, 7.651], [5.681, 1.946, 12.181], [10.012, 1.531, 22.659], [1.559, 10.238, 16.867], [10.171, 2.519, 18.49], [1.263, 3.924, 20.643], [3.016, 5.341, 21.124], [1.263, 2.678, 22.231], [8.269, 7.923, 22.234], [6.76, 6.438, 17.595], [6.515, 5.342, 21.124], [8.364, 3.481, 18.397], [4.606, 3.545, 14.044], [8.174, 9.211, 18.459], [4.995, 7.304, 17.053], [3.126, 1.066, 17.221], [6.452, 10.432, 18.915], [8.274, 9.172, 20.652], [6.591, 7.897, 18.924], [1.265, 6.452, 20.844], [10.016, 10.587, 21.137], [1.266, 9.173, 20.651], [1.223, 3.692, 18.607], [3.128, 7.895, 18.718], [10.019, 9.22, 22.613], [3.014, 9.221, 22.607], [8.264, 2.676, 22.229], [3.012, 3.974, 22.599], [1.848, 4.358, 13.734], [3.07, 4.085, 15.257], [10.013, 3.972, 22.604], [4.764, 1.203, 20.84], [10.035, 9.921, 18.937], [8.189, 4.994, 17.043], [2.331, 2.328, 15.84], [4.607, 10.12, 16.824], [4.846, 8.952, 18.5], [3.011, 6.344, 17.409], [4.766, 6.456, 20.836], [1.411, 4.797, 16.879], [6.512, 3.973, 22.595], [2.967, 6.327, 15.359], [3.012, 10.59, 21.133], [6.568, 1.162, 17.003], [3.019, 6.779, 22.652], [4.334, 4.733, 16.884], [8.266, 1.199, 20.845], [1.025, 7.407, 17.478], [8.62, 7.472, 17.487], [2.891, 2.524, 18.643], [3.014, 1.533, 22.655], [7.754, 10.02, 16.735], [1.262, 1.201, 20.846], [4.762, 3.929, 20.64], [6.514, 10.59, 21.132], [6.556, 2.586, 18.682], [6.516, 6.779, 22.651], [8.173, 2.258, 16.786], [8.27, 3.924, 20.643], [8.267, 6.452, 20.84], [10.041, 6.079, 17.018], [4.745, 3.597, 18.518], [4.763, 2.679, 22.225], [4.767, 7.925, 22.23], [10.015, 6.777, 22.656], [10.016, 5.339, 21.128], [3.006, 5.093, 19.037], [1.266, 7.924, 22.235], [10.084, 5.095, 18.92], [6.517, 9.221, 22.604], [3.07, 10.373, 18.998], [4.765, 9.178, 20.648], [6.512, 1.532, 22.653], [1.399, 9.117, 18.516], [6.066, 1.334, 14.768], [7.219, 3.462, 13.597], [6.326, 5.128, 18.965], [0.886, 1.317, 14.329], [4.795, 2.198, 17.002], [9.984, 0.838, 16.634], [-0.004, 4.484, 14.078], [4.952, 10.128, 13.939], [2.456, 4.613, 11.96], [0.469, 7.824, 14.478], [10.002, 6.041, 15.057], [3.02, 8.795, 15.513], [4.732, 6.788, 14.29]]}, "run_times": ["melt and quench of 2 cells with the learned potential PET-MAD, 64 runs (157 atoms): 2,581 to 6,597 s each on 4 vCPUs (AMD EPYC, Intel Xeon).", "r²SCAN relaxation, 125 runs (157 atoms): 120 to 1,118 s each on 16 vCPUs (AMD EPYC, Intel Xeon).", "HSE06 single point, 4 runs (157 atoms): 373 to 488 s each on 16 vCPUs (AMD EPYC)."]}